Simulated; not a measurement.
{"compound": "Nb(C5H15N2Si)2(NHtBu)(NtBu)", "formula": "C18H49N6NbSi2", "g_per_mol": 498.7, "ligands_with_charges_guessed_from_their_bond_lengths": {"C5H15N2Si": "CN(C)[N-][Si](C)(C)C, bound by 2 N", "NHtBu": "CC(C)(C)[NH-], bound by 1 N", "NtBu": "CC(C)(C)[N-2], bound by 1 N"}, "crystal": "The start is a measured structure (at 193 K, Gaess et al., 2007, doi:10.1021/ic062435e; COD 4333214). Some of its sites were disordered, and only one of each was kept. As it's used here, it's in P2_1/c and is made of molecules, with 4 C18H49N6NbSi2 in a primitive cell.", "method": "Plane-wave PAW DFT in VASP 6.6.1, at 520 eV, without spin–orbit coupling. rev-vdW-DF2 relaxed the crystal, with its cell and in its starting symmetry unless a mode at Γ proved clearly unstable, and the free molecule. r²SCAN-D4, r²SCAN+rVV10 and, in all but the dearest crystals, PBE0-D4 are single points on those structures. The compound is taken to stay this crystal and to evaporate whole: melting, other crystal forms, the loss of a ligand and decomposition weren't calculated, so a value doesn't show that it can be sublimed. Each molecule is in a cube that keeps it over 9 Å from its images, with a dipole correction. The crystal's k-mesh is 2×2×1 for its energies, in a primitive cell of 8.9×10.7×29.9 Å, and repeats over at least 10.5 Å for its relaxation. PBE0's exact exchange is cut off at 7 Å in both phases. No larger or smaller molecule was tried in the vapour. Its vibrations weren't calculated, so it has no vapour pressure, and the crystal's stability is untested.", "known_errors": ["In a check against measurements, rev-vdW-DF2 met our marks for enthalpies and temperatures, but missed our mark for changes between like compounds. They're mostly halides, carbonyls, cyclopentadienyls and β-diketonates, with no amide or alkoxide. Some vibrations, single points and gases' shapes were redone after its first scores.", "On 69 measured crystals the enthalpy's mean error was 13% in rev-vdW-DF2, 13% in r²SCAN-D4, 19% in r²SCAN+rVV10 and 11% in PBE0-D4, with biases of +8%, +3%, +17% and +3%. Part of that is the measurements', as two of one compound differ by 13% on average, in the 39 that have several. In rev-vdW-DF2 the change between 92 like pairs was off by 14 kJ/mol (81% of its mean size), with the right sign in 40 of the 53 changes of 10 kJ/mol or more.", "On 29, the kelvins at which a measured pressure is reached were off by 8%, 12%, 8% and 12%, in that order of methods, and the pressures by a mean 1.0, 1.6, 1.0 and 1.7 powers of ten. For the 16 metal-organics, hypothetical packings included, log10 of the calculated pressure over the measured one averaged +1.2, +1.9, +0.1 and +2.4, and 9 M(acac)3's entropies of sublimation were 12 to 20% too high, which r²SCAN+rVV10's high enthalpies offset.", "Hypothetical packings were off by 24% in 25 enthalpies and 15% in 6 temperatures, in rev-vdW-DF2. The worst temperature, ZrBr4's, was off by -44%.", "A second DFT program, our DFT code, repeated 44 early crystals' static energies on the same structures. It differed by a mean 1.5% in r²SCAN+rVV10, but was always lower in rev-vdW-DF2: by 4 to 7% for compounds with carbon, and by up to 18% for halides.", "In small crystals, 680 eV (six tested) or finer grids (five) moved the static energies by 0.6% at most. Another 3 Å on the least vacuum and the mesh's least repeat (eleven) moved them by up to 0.3%, or 2% in SbI3. A larger cell for the vibrations moved six crystals' entropies by up to 1.6%, and their lowest optical modes by up to 7%, but in 39 whose first cell had forces of over 0.04 eV/Å it moved the entropy by up to 6%, and in 17 of those a low mode by 10 to 58%. ", "For a random 30 early molecules of over 35 atoms, a longer search of the gas's shapes, from another seed, gained at most 0.6 kJ/mol (0.3% of the static energy). "], "spin": {"net_unpaired_electrons": "0", "about": "No other spin of the crystal's own molecule was calculated."}, "sublimation": [{"change": "Nb(C5H15N2Si)2(NHtBu)(NtBu), crystal → Nb(C5H15N2Si)2(NHtBu)(NtBu), gas", "static_energy_kJ_per_mol": {"rev-vdW-DF2": 131.5, "r²SCAN-D4": 113.0, "r²SCAN+rVV10": 132.9, "PBE0-D4": 107.8, "range": "25.1 kJ/mol, 21% of their mean size"}, "enthalpy_at_298_K_kJ_per_mol_guessed_as_2RT_less": {"rev-vdW-DF2": 126.6, "r²SCAN-D4": 108.0, "r²SCAN+rVV10": 128.0, "PBE0-D4": 102.9, "range": "25.1 kJ/mol, 22% of their mean size"}}], "parts_of_the_first_static_energy_kJ_per_mol": {"parting_the_rigid_molecules_in_rev-vdW-DF2": 139.5, "their_relaxing_in_the_gas_in_rev-vdW-DF2": -8.0, "the_D4_term_of_r²SCAN-D4": 85.8, "the_D4_term_of_PBE0-D4": 130.8}, "in_rev-vdW-DF2": {"mean_bonds_Å": {"measured": {"Nb–N": 2.084}, "relaxed_crystal": {"Nb–N": 2.104}, "gas": {"Nb–N": 2.104}}, "crystal": {"density_g_per_cm3": 1.204, "short_contacts_between_molecules_Å": {"H···H": 2.13, "C···H": 2.81, "C···C": 3.48}, "space_group": "P2_1/c", "hall_symbol": "-P 2ybc", "cell_Å_and_degrees": [8.925, 29.86, 12.068, 90.0, 121.217, 90.0], "fractional_sites": "Nb 0.2684 0.8719 0.1547; Si 0.5616 0.7771 0.2590; Si 0.1101 0.8841 0.8113; N 0.4419 0.9127 0.2081; N 0.1851 0.8769 0.2835; N 0.3706 0.8095 0.1805; N 0.1161 0.8790 0.9570; N 0.1941 0.7935 0.1304; N 0.9972 0.8941 0.9947; C 0.7146 0.9470 0.3786; C 0.4810 0.9931 0.1966; C 0.6546 0.9380 0.1518; C 0.4477 0.8896 0.4972; C 0.2245 0.9508 0.3889; C 0.1533 0.8823 0.4726; C 0.5708 0.9468 0.2339; C 0.2521 0.8999 0.4085; C 0.1691 0.7693 0.2253; C 0.1241 0.7688 0.0084; C 0.8347 0.8681 0.9427; C 0.9626 0.9425 0.9832; C 0.7309 0.8103 0.2468; C 0.6359 0.7670 0.4340; C 0.5306 0.7202 0.1829; C 0.9315 0.8492 0.6785; C 0.0791 0.9436 0.7510; C 0.3308 0.8622 0.8528; H 0.0537 0.8708 0.2434; H 0.6597 0.9567 0.4385; H 0.8202 0.9708 0.3980; H 0.7722 0.9134 0.4095; H 0.3790 0.9937 0.0928; H 0.4190 0.0004 0.2533; H 0.5765 0.0199 0.2151; H 0.5551 0.9408 0.0479; H 0.7111 0.9040 0.1705; H 0.7596 0.9624 0.1750; H 0.5195 0.8991 0.4493; H 0.4673 0.8536 0.5191; H 0.5028 0.9082 0.5895; H 0.2926 0.9636 0.3410; H 0.2750 0.9685 0.4819; H 0.0838 0.9586 0.3268; H 0.0119 0.8892 0.4111; H 0.1715 0.8459 0.4884; H 0.2008 0.8988 0.5669; H 0.2334 0.7360 0.2484; H 0.0276 0.7642 0.1850; H 0.2218 0.7899 0.3133; H 0.1488 0.7884 0.9424; H 0.9817 0.7645 0.9640; H 0.1836 0.7352 0.0233; H 0.7441 0.8755 0.8386; H 0.7688 0.8768 0.9958; H 0.8665 0.8323 0.9548; H 0.0868 0.9604 0.0187; H 0.9072 0.9516 0.0433; H 0.8686 0.9523 0.8815; H 0.7467 0.8434 0.2919; H 0.6909 0.8156 0.1446; H 0.8594 0.7934 0.2964; H 0.6485 0.7985 0.4851; H 0.7642 0.7500 0.4858; H 0.5420 0.7453 0.4423; H 0.4494 0.6983 0.2046; H 0.6592 0.7036 0.2227; H 0.4705 0.7217 0.0773; H 0.9355 0.8143 0.7100; H 0.9452 0.8485 0.5926; H 0.8005 0.8628 0.6470; H 0.9463 0.9561 0.7185; H 0.0972 0.9463 0.6673; H 0.1740 0.9662 0.8276; H 0.3524 0.8281 0.8930; H 0.4363 0.8834 0.9265; H 0.3432 0.8614 0.7665"}, "gas": {"Nb(C5H15N2Si)2(NHtBu)(NtBu)": {"search": "The learned potential OrbMol-v2 relaxed 56 shaken starts, with any groups turned, and no other isomer tried. DFT relaxed the shape that it has in the crystal's start, and the potential's lowest. The second ended lower, by 1.3 kJ/mol.", "ligand_atoms_at_bonding_distance": "Nb has 6 N", "dipole_D": 3.59, "structure_Å": "Nb -0.318 0.063 -0.269; Si 2.742 -1.793 -0.559; Si 0.390 2.612 2.246; N -0.944 -1.097 0.960; N -1.537 -0.145 -1.904; N 1.486 -0.610 -0.873; N -0.038 1.833 0.749; N 1.589 0.592 -1.663; N -1.050 2.211 -0.187; C -1.795 -3.304 1.615; C -2.746 -1.196 2.589; C -0.414 -1.913 3.194; C -1.525 -2.571 -2.249; C -3.654 -1.396 -1.609; C -2.653 -1.048 -3.886; C -1.462 -1.869 2.065; C -2.337 -1.277 -2.400; C 1.570 0.349 -3.110; C 2.682 1.475 -1.255; C -0.660 3.256 -1.142; C -2.393 2.438 0.364; C 3.825 -2.104 -2.072; C 3.857 -1.262 0.865; C 1.860 -3.375 -0.086; C -0.947 2.549 3.576; C 1.885 1.655 2.853; C 0.827 4.424 1.957; H -1.880 0.722 -2.326; H -2.559 -3.293 0.822; H -2.184 -3.895 2.461; H -0.900 -3.808 1.221; H -3.506 -1.150 1.794; H -3.166 -1.755 3.441; H -2.530 -0.168 2.920; H -0.185 -0.892 3.538; H 0.520 -2.371 2.835; H -0.782 -2.498 4.053; H -2.108 -3.442 -2.590; H -1.245 -2.726 -1.196; H -0.599 -2.514 -2.844; H -4.256 -0.480 -1.732; H -3.429 -1.517 -0.539; H -4.259 -2.255 -1.945; H -3.232 -0.117 -4.020; H -1.723 -0.963 -4.469; H -3.249 -1.877 -4.299; H 0.718 -0.305 -3.336; H 2.510 -0.108 -3.469; H 1.425 1.310 -3.629; H 2.590 1.680 -0.180; H 2.609 2.425 -1.809; H 3.675 1.031 -1.466; H -0.670 4.255 -0.667; H -1.366 3.261 -1.987; H 0.348 3.036 -1.511; H -2.623 1.644 1.085; H -3.128 2.402 -0.456; H -2.462 3.425 0.863; H 4.395 -1.214 -2.381; H 3.232 -2.447 -2.934; H 4.558 -2.894 -1.835; H 4.413 -0.339 0.637; H 4.595 -2.049 1.095; H 3.264 -1.079 1.775; H 1.191 -3.199 0.768; H 2.585 -4.156 0.196; H 1.247 -3.755 -0.919; H -0.563 2.983 4.514; H -1.250 1.512 3.788; H -1.850 3.115 3.297; H 1.664 0.576 2.886; H 2.166 1.975 3.869; H 2.760 1.799 2.200; H -0.050 5.014 1.645; H 1.601 4.532 1.181; H 1.211 4.880 2.885"}}}, "run_times": ["r²SCAN single point on a molecule, to choose its spin, in VASP (76 atoms): 62 s on 32 vCPUs (AMD EPYC).", "rev-vdW-DF2 relaxation of a crystal and its cell in VASP (304 atoms): 5,619 s on 32 vCPUs (Intel Xeon).", "single points on a crystal, up to r²SCAN+rVV10, in VASP (304 atoms): 2,395 s on 32 vCPUs (AMD EPYC).", "single points on a crystal, up to PBE0, in VASP (304 atoms): 12,293 s on 32 vCPUs (Intel Xeon).", "rev-vdW-DF2 single point on a molecule in its crystal's shape, in VASP (76 atoms): 147 s on 32 vCPUs (AMD EPYC).", "a search of a molecule's shapes, with the learned potential OrbMol-v2 (76 atoms): 607 s on 8 vCPUs (Intel Xeon).", "rev-vdW-DF2 relaxation of a molecule in VASP, 2 runs (76 atoms): 963 to 1,179 s each on 32 vCPUs (AMD EPYC, Intel Xeon).", "single points on a molecule, up to r²SCAN+rVV10, in VASP (76 atoms): 602 s on 32 vCPUs (AMD EPYC).", "single points on a molecule, up to PBE0, in VASP (76 atoms): 343 s on 32 vCPUs (Intel Xeon)."]}